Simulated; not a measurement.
{"formula": "SrCr5S8", "space_group": "Cm", "property": "electric field gradients and quadrupole couplings", "method": {"name": "r²SCAN", "program": "dft", "known_error": "In our tests on 74 crystals, none a known magnet or with a U, 83 quadrupole couplings lay typically 10% from the measured ones, but small ones can be far off, and in four salts with nearly degenerate d orbitals Fe's Mössbauer splittings were mostly 1.6 to 3 times too large."}, "notes": ["The gradients are for atoms at rest. Vzz is the tensor's principal value of largest size. A coupling is the size of eQVzz/h, for the isotope's tabulated quadrupole moment Q (Stone, IAEA, INDC(NDS)-0833, 2021). A site's number counts its element's sites in the structure's order.", "The gradients are those of the magnetic state, whose order, uneven filling of the orbitals or slight distortion can give a site a gradient or an asymmetry that the structure's symmetry forbids. Where it makes a site's atoms differ, the largest is given. An NQR line leaves out the hyperfine field of that order, which would split it.", "The remaining notes are on the crystal's structure and ground state.", "Without a U, r²SCAN can turn an insulating sulfide or selenide with moments into a metal, as r²SCAN did GaV₄S₈ in our tests, though most such metals had no gap in HSE06 either.", "r²SCAN can give a metal moments that are too large, or that the real one lacks, and can choose the wrong order.", "r²SCAN's large moments on Cr made several metals' volumes over 5% too large in our tests."], "caution": "Some of these results are doubtful; see the notes after them.", "structure": {"cell": {"a": 17.784, "b": 3.552, "c": 8.408, "beta": 106.62}, "sites": [["Sr", "2a", 0, 0, 0], ["Cr", "2a", 0.1325, 0, 0.4738], ["Cr", "2a", 0.1852, 0, 0.8495], ["Cr", "2a", 0.478, 0, 0.5098], ["Cr", "2a", 0.774, 0, 0.1764], ["Cr", "2a", 0.8223, 0, 0.5458], ["S", "2a", 0.053, 0, 0.6645], ["S", "2a", 0.2428, 0, 0.3588], ["S", "2a", 0.3135, 0, 0.0298], ["S", "2a", 0.4005, 0, 0.7081], ["S", "2a", 0.552, 0, 0.3092], ["S", "2a", 0.6441, 0, 0.0028], ["S", "2a", 0.713, 0, 0.6645], ["S", "2a", 0.9021, 0, 0.3633]], "relaxed_in": "r²SCAN", "starting_structure": "a calculated one from the Alexandria database"}, "values": {"sites": {"Sr": {"Vzz_1e21_V_per_m2": -5.25, "asymmetry": 0.31, "isotope": "87Sr", "quadrupole_coupling_size_MHz": 38.8, "highest_NQR_line_MHz": 6.41}, "Cr1": {"Vzz_1e21_V_per_m2": -1.83, "asymmetry": 0.13, "isotope": "53Cr", "quadrupole_coupling_size_MHz": 6.63, "highest_NQR_line_MHz": 3.32}, "Cr2": {"Vzz_1e21_V_per_m2": 0.84, "asymmetry": 0.77, "isotope": "53Cr", "quadrupole_coupling_size_MHz": 3.05, "highest_NQR_line_MHz": 1.67}, "Cr3": {"Vzz_1e21_V_per_m2": 1.15, "asymmetry": 0.23, "isotope": "53Cr", "quadrupole_coupling_size_MHz": 4.15, "highest_NQR_line_MHz": 2.1}, "Cr4": {"Vzz_1e21_V_per_m2": -2.38, "asymmetry": 0.03, "isotope": "53Cr", "quadrupole_coupling_size_MHz": 8.62, "highest_NQR_line_MHz": 4.31}, "Cr5": {"Vzz_1e21_V_per_m2": -2.97, "asymmetry": 0.03, "isotope": "53Cr", "quadrupole_coupling_size_MHz": 10.8, "highest_NQR_line_MHz": 5.38}, "S1": {"Vzz_1e21_V_per_m2": 2.61, "asymmetry": 0.56, "Vzz_axis": "towards a neighbouring Cr", "isotope": "33S", "quadrupole_coupling_size_MHz": 4.38, "highest_NQR_line_MHz": 2.3}, "S2": {"Vzz_1e21_V_per_m2": -2.43, "asymmetry": 0.93, "Vzz_axis": "at 42° to its shortest bond (to Cr)", "isotope": "33S", "quadrupole_coupling_size_MHz": 4.08, "highest_NQR_line_MHz": 2.32}, "S3": {"Vzz_1e21_V_per_m2": 2.77, "asymmetry": 0.43, "Vzz_axis": "along b", "isotope": "33S", "quadrupole_coupling_size_MHz": 4.65, "highest_NQR_line_MHz": 2.4}, "S4": {"Vzz_1e21_V_per_m2": -1.27, "asymmetry": 0.49, "Vzz_axis": "towards a neighbouring Cr", "isotope": "33S", "quadrupole_coupling_size_MHz": 2.13, "highest_NQR_line_MHz": 1.11}, "S5": {"Vzz_1e21_V_per_m2": 1.0, "asymmetry": 0.72, "Vzz_axis": "at 38° to its shortest bond (to Cr)", "isotope": "33S", "quadrupole_coupling_size_MHz": 1.68, "highest_NQR_line_MHz": 0.907}, "S6": {"Vzz_1e21_V_per_m2": 1.3, "asymmetry": 0.91, "Vzz_axis": "at 22° to its shortest bond (to Cr)", "isotope": "33S", "quadrupole_coupling_size_MHz": 2.17, "highest_NQR_line_MHz": 1.23}, "S7": {"Vzz_1e21_V_per_m2": -2.36, "asymmetry": 0.85, "Vzz_axis": "at 56° to its shortest bond (to Cr)", "isotope": "33S", "quadrupole_coupling_size_MHz": 3.96, "highest_NQR_line_MHz": 2.2}, "S8": {"Vzz_1e21_V_per_m2": 2.67, "asymmetry": 0.56, "Vzz_axis": "towards a neighbouring Cr", "isotope": "33S", "quadrupole_coupling_size_MHz": 4.48, "highest_NQR_line_MHz": 2.35}}}, "ground_state": {"method": "r²SCAN", "program": "dft", "energy_above_hull_meV_per_atom": 35, "magnetic_order": "ferrimagnetic", "kind_of_order_is_decided_in_this_method": false}, "notes_on_the_results": {"notes": ["By Löwdin's projections, S1's p orbital along the axis of Vzz holds 1.53 electrons, and the two across it 1.60 each on average; S3's p orbital along the axis of Vzz holds 1.51 electrons, and the two across it 1.58 each on average; S8's p orbital along the axis of Vzz holds 1.52 electrons, and the two across it 1.59 each on average. These counts move charge from anions to cations, so they compare only between sites with like neighbours, and to about 0.03 electron. In our tests an imbalance of under 0.2 electron followed the gradient poorly.", "At Sr, Cr1, Cr2, Cr3, Cr4 and Cr5, a coarser mesh of k-points may change the gradient by up to a quarter, or by 0.04 × 10²¹ V/m² where it is small.", "Where the asymmetry is near 1, Vzz's sign and axis say little.", "The remaining notes are on the crystal's structure and ground state.", "The magnetic order is undecided, since the lowest states are too close to rank with confidence.", "The ground state's Fermi level lies about 0.3 eV above a gap of about 0.6 eV, with 1 electron between them for every 14 atoms."]}, "run_times": {"this_property": ["r²SCAN single point with electric field gradients, 2 runs (14 atoms, spin-polarised): 90 s (405 k-points) and 2.3 min (756 k-points) on 16 vCPUs (AMD EPYC).", "r²SCAN single point (14 atoms, 480 k-points, spin-polarised): 2.1 min on 16 vCPUs (AMD EPYC).", "Together these used 95 vCPU-minutes."]}}